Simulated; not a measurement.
{"formula": "Al2SbAs", "space_group": "I-42d", "property": "point defect", "of": {"defect": "Sb on Al's site"}, "method": {"name": "DD-RSH-CAM supercell at one k-point, with the atoms held where r²SCAN+rVV10 left them after a search in PBEsol, and corrected for its size", "program": "Our DFT code for the hybrid's energies, with VASP 6.6.1 for the search and the defect's orbitals, our DFT code for the band gap and the permittivities, and pydefect 0.10.1 for the correction", "known_error": "This sort of defect wasn't checked systematically, but donors' levels deeper than 0.1 eV were 0.4 eV from measured ones on average, and anion vacancies' 0.2 eV. Those checks against measurement, and any on this hybrid's levels in the notes, took its energies from VASP, and weren't repeated with our DFT code's, which are used here."}, "notes": ["Charges from +2 to −2 were calculated, in a supercell of 48 atoms whose images lie 11.1 Å apart. There, at one mean-value k-point, away from Γ, VASP relaxed 16 defect structures with PBEsol, and then, with r²SCAN+rVV10, the best at each charge that the defect held. A relaxation stops, often at its first step in the second functional, once it is predicted to gain under 4 meV more in the first or 8 meV in the second, and that gain is counted. One that runs out of steps may have up to 50 meV left. The size correction (after Kumagai and Oba) uses a static permittivity of 11.0 to 11.1 by axis.", "Only the nearest neighbours are listed, so longer bonds may be left out.", "The remaining notes are on the crystal's structure and ground state.", "The gap in r²SCAN+rVV10 is typically 20 to 30% too narrow, by our tests.", "With spin–orbit coupling a gap in r²SCAN+rVV10 is usually too narrow, so it needn't be nearer the real one than the gap without."], "values": {"host_band_gap_eV": 1.91, "stable_charges": [2, 1, 0], "transition_levels": [{"charges": "+2/+1", "above_valence_band_eV": 0.72, "below_conduction_band_eV": 1.19}, {"charges": "+1/0", "above_valence_band_eV": 1.08, "below_conduction_band_eV": 0.83}]}, "structure": {"cell": {"a": 5.914, "c": 11.784}, "sites": [["Al", "8d", 0.2763, 0.25, 0.125], ["Sb", "4a", 0, 0, 0], ["As", "4b", 0, 0, 0.5]], "relaxed_in": "r²SCAN+rVV10", "starting_structure": "a calculated one from the Alexandria database"}, "ground_state": {"method": "r²SCAN+rVV10", "program": "our DFT code", "energy_above_hull_meV_per_atom": 18, "magnetic_order": "none"}, "notes_on_the_results": {"notes": ["VASP then ran DD-RSH-CAM on five of the defect's structures and on the perfect cell, with the atoms held. Those are the states that were stable in r²SCAN or might become so, and the hybrid hasn't tested any other charge. The valence-band top is the perfect cell's highest level, moved by r²SCAN's step from its k-point to the true top, and the gap of 1.9 eV is DD-RSH-CAM's by our DFT code. These values leave out spin–orbit coupling, which narrows the ground state's gap by 0.14 eV. DD-RSH-CAM's share of exact exchange falls from 100% at short range to 11% at long range, which is the inverse of the crystal's electronic permittivity, and is half way between at 0.4 Å. Our DFT code then ran each of VASP's DD-RSH-CAM supercells again, with its own PAW files, starting from VASP's spins, and sought no other spin. The hybrid's energies and forces, the potentials for its size corrections and the perfect cell's levels are all our DFT code's. VASP's runs give only the shapes and heights of the defect's orbitals, which decide whether a state counts, and the atoms' shares of the spin.", "As the Fermi level rises through the gap, the defect's charge goes from +2 to +1, then 0. (+2/+1) lies 0.72 eV above the valence-band top and 1.19 eV below the conduction-band bottom. (+1/0) lies 1.08 eV above the valence-band top and 0.83 eV below the conduction-band bottom. No negative state was found to be stable in the gap (though −1 misses by under 0.01 eV).", "Counting from the valence-band top, the study from r²SCAN+rVV10's energies, in HSE06's gap of 1.8 eV, has (+2/+1) at 0.55 eV; (+1/0) at 0.97 eV; (0/−1) at 1.80 eV. That puts (+2/+1) 1.28 eV, (+1/0) 0.86 eV and (0/−1) 0.03 eV below HSE06's conduction-band bottom.", "At a charge of +2, it has 2 As at 2.64 Å and 2 Sb at 2.82 Å, where Al had 2 As at 2.47 Å and 2 Sb at 2.65 Å. At a charge of +1, with one unpaired electron and 76% of the atoms' spin on two As and two Sb, it has 2 As at 2.72 Å and 2 Sb at 2.86 Å, where Al had 2 As at 2.47 Å and 2 Sb at 2.65 Å. At a charge of 0, it has 2 As at 2.78 Å and 2 Sb at 2.89 Å, where Al had 2 As at 2.47 Å and 2 Sb at 2.65 Å, and lies 0.3 Å off the site."]}, "run_times": {"this_property": ["Our DFT code, r²SCAN DFPT permittivity and Born charges with their ground state (8 atoms, 75 k-points, 7×7×7 k-mesh for the density and further k-points of its own for the field's response): 73 s on 4 vCPUs (AMD EPYC).", "Our DFT code, RPA@r²SCAN dielectric matrix at one q-point with its ground state (8 atoms, 4 k-points, 860 empty bands, 150 eV screening cutoff): 16 s on 16 vCPUs (AMD EPYC).", "Our DFT code, DD-RSH-CAM single point (8 atoms, 75 k-points): 32 s on 16 vCPUs (AMD EPYC).", "Our DFT code, DD-RSH-CAM's screened stand-in single point with band energies (8 atoms, 75 k-points, bands at 2 k-points): 55 s on 16 vCPUs (AMD EPYC).", "Our DFT code, r²SCAN single point, 2 runs (8 atoms): 6 s (75 k-points) and 6 s (200 k-points) on 4 vCPUs.", "Our DFT code, r²SCAN single point with band energies, 3 runs (8 atoms): from 7 s (75 k-points, bands at 49 k-points) to 8 s (5×5×5 k-mesh, bands at 4 k-points) on 4 vCPUs, summing to 22 s.", "Our DFT code, HSE06 single point with band energies (8 atoms, 75 k-points, bands at 2 k-points): 37 s on 16 vCPUs (AMD EPYC).", "Our DFT code, r²SCAN DFPT Γ-point phonons, permittivity and Born charges with their ground state (8 atoms, 75 k-points, 7×7×7 k-mesh for the density and further k-points of its own for the field's response): 34 s on 16 vCPUs (AMD EPYC).", "pydefect, finite-size charge corrections, 24 runs: 2 to 4 s each on 4 vCPUs, summing to 63 s.", "Our DFT code, DD-RSH-CAM single point of a supercell, 6 runs (48 atoms, 1 k-point): from 59 s to 5.3 min on 4 vCPUs (Intel Xeon), summing to 15 min.", "Its runs, timed or not, include those on the perfect crystal, and the semilocal search for the defect's structures."]}}